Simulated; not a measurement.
{"material": "amorphous SiO₂/largely crystalline HfO₂ with an oxide layer of 75% Pb and 25% Sc", "family": "dipole layers between amorphous silica and largely crystalline hafnia", "design": {"dopant": "Sc", "codopant": "Pb", "share": 75}, "added_cations_1e14_per_cm2": {"Pb": 5.44, "Sc": 1.81}, "method": "Learned potentials made this structure. NEP89 quenched the two films, and PET-MAD relaxed them, and then, with every mass set to 25 u, melted the middle of the stack at 5000 K, held it at 3200 K for 4.5 ps, cooled it to 1400 K in 9 ps and then to 100 K, and relaxed it. r²SCAN at 500 eV (PAW, Γ point, dipole correction) then relaxed it for up to 12 steps, towards 0.12 eV/Å. Atoms tagged 0 stayed where the potentials put them, and those tagged 2 moved as one body. The undoped stacks' and crystalline oxides' values were calculated beforehand in the DFT code, with the same PAW files. A threshold shift is the vacuum step of a blank, which is the same stack with a layer of HfO₂, less this stack's.", "check_against_measurements": "This method missed its check: for six elements, differences between mean shifts were 0.32 V off, where 0.25 was allowed and predicting no change gives 0.44. That supports a large change's direction, and not its size. The other quantities are unchecked. No measured shift was compared for Pb. Measured with Sc alone, in other stacks: −0.05 V for a whole film of its oxide, with fixed charge taken out (Adachi et al., ECS Transactions 11(4), 157, 2007).", "limits": "There is no silicon channel, gate metal or fixed charge, and the layer was put at the interface by hand. The potentials have no explicit long-range electrostatics. PET-MAD's energies favour large dipoles more than r²SCAN's do, so it probably exaggerates differences between layers. The slab's free faces can set its gap. The melt's height is fixed by an assumed volume for each oxide, which the added thickness mostly repeats.", "note": "This is one small glass. Its step scatters from glass to glass by 0.6 to 1.2 V, depending on the layer, so only the mean of many is a prediction. A state's shares are as the DFT code divides it among the atoms, and another division would give other shares.", "zero_of_the_shifts": "The blank only adds HfO₂ to HfO₂, which should shift nothing, yet its vacuum step lies 0.26 ± 0.05 V from that of the stack with no layer, for an unknown cause. So the zero of these shifts is unsure by about that much, and those from the blank were mostly more negative than the measured ones.", "threshold_shift_of_all_cells_V": {"mean": -0.781, "standard_error": 0.069, "cells": 127, "mean_from_the_stack_with_no_layer": -0.507}, "r2SCAN": {"vacuum_step_hafnia_less_silica_eV": -1.35, "slab_gap_eV": 3.886, "highest_filled_state_shares": {"O": 0.73, "Si": 0.01, "Hf": 0.01, "Pb": 0.23, "Sc": 0.01}, "lowest_empty_state_shares": {"O": 0.45, "Si": 0.02, "Hf": 0.06, "Pb": 0.45, "Sc": 0.02}, "threshold_shift_V": -0.065, "largest_force_left_eV_per_angstrom": 0.119, "dopants": {"Pb": {"effective_coordination_number": 2.91, "oxygen_bond_angstrom": 2.302, "share_of_its_oxygens_on_Si": 0.58, "share_of_its_oxygens_on_Hf": 0.25}, "Sc": {"effective_coordination_number": 4.09, "oxygen_bond_angstrom": 2.017, "share_of_its_oxygens_on_Si": 0.62, "share_of_its_oxygens_on_Hf": 0.25}}, "Si_O_Si_bridges": 42, "oxygens_on_one_Si": 12, "O_O_bonds": 0}, "structure_from_the_learned_potentials": {"cell_angstrom": [10.5, 10.5, 29.0], "elements": "O O O O O Si Si O Si Si Si O Si Si O O O Si O Si Si O O Si Si Si O O O O O Si O O O O O O O O Si O O O Si O O O O O O O O Si O O O Si Si O Si Si Si O Si O Si O O O O O Hf O O O Hf O Hf O O O O O O O Hf O O O Hf Hf O O O O Hf O O O O O O Hf Hf O Hf O Hf O O Hf O O Hf Hf O O Hf O Hf O Hf O Hf O Hf O O Hf O Hf O O Hf O O O O O O O Hf Hf Pb O O Pb O O Pb Pb O Pb O Sc Pb O Sc O O", "tags": "10101100000011110010110100110001001100111010000101011100101101001011011021122222121211221221222121211111111222211122211221121112221212122121121111111111111111111", "positions_angstrom": [[10.337, 7.902, 11.125], [6.463, 9.793, 5.161], [8.245, 3.82, 12.545], [7.145, 3.904, 5.542], [4.851, 5.068, 11.504], [9.291, 0.811, 8.884], [5.062, 9.721, 5.999], [4.737, 3.018, 6.085], [2.286, 0.317, 6.079], [1.471, 7.931, 7.348], [6.609, 5.971, 8.434], [3.157, 4.156, 7.815], [1.895, 4.896, 11.978], [9.37, 4.75, 11.835], [1.216, 8.224, 8.937], [2.896, 3.692, 12.53], [5.326, 6.929, 8.06], [5.747, 4.28, 6.277], [2.05, 6.176, 12.871], [3.699, 2.698, 7.275], [0.516, 9.026, 10.179], [4.712, 2.396, 11.14], [3.79, 0.089, 5.443], [4.489, 3.644, 12.173], [8.681, 3.822, 6.11], [6.807, 9.943, 8.429], [9.777, 9.994, 9.656], [4.626, 7.769, 10.831], [4.597, 8.189, 5.89], [6.177, 4.528, 7.828], [0.676, 4.201, 8.454], [3.904, 1.66, 9.932], [8.748, 3.639, 7.73], [8.982, 10.395, 5.222], [0.395, 4.225, 12.119], [6.662, 6.129, 10.051], [1.889, 9.407, 6.791], [8.011, 6.479, 7.714], [9.732, 2.19, 9.657], [7.66, 0.799, 8.812], [2.144, 3.988, 9.13], [4.516, 2.015, 8.494], [1.613, 10.215, 16.939], [9.978, 0.842, 7.438], [9.97, 1.032, 5.822], [5.452, 10.163, 7.538], [8.366, 7.775, 5.399], [2.433, 2.467, 9.816], [2.732, 6.909, 7.096], [1.483, 9.954, 11.038], [0.962, 0.732, 5.215], [0.006, 8.19, 13.875], [9.141, 6.206, 12.571], [9.619, 7.826, 12.58], [9.45, 2.54, 5.463], [2.49, 1.681, 6.952], [6.269, 6.854, 12.698], [7.912, 9.303, 5.74], [5.029, 9.376, 10.819], [6.367, 9.333, 9.844], [9.066, 6.73, 6.454], [5.59, 6.503, 11.255], [4.341, 6.862, 6.75], [4.889, 5.607, 5.845], [3.149, 0.187, 16.574], [9.337, 5.275, 5.772], [9.717, 3.71, 9.018], [5.356, 9.808, 12.325], [0.046, 7.358, 6.784], [2.242, 5.03, 10.364], [9.212, 4.697, 10.2], [7.828, 9.237, 7.374], [9.631, 9.348, 22.299], [9.604, 7.616, 18.091], [4.122, 2.35, 20.158], [0.244, 0.598, 22.019], [6.963, 7.598, 23.39], [5.811, 2.348, 23.829], [4.372, 2.346, 22.309], [3.003, 9.34, 23.771], [9.379, 9.23, 20.158], [0.559, 5.848, 23.835], [0.689, 5.77, 16.122], [5.812, 5.851, 23.829], [3.4, 0.951, 15.166], [9.152, 2.381, 20.048], [6.963, 4.099, 23.395], [3.002, 5.843, 23.783], [4.098, 9.37, 20.147], [0.245, 4.096, 22.022], [9.628, 2.348, 22.302], [2.96, 7.615, 19.613], [2.966, 0.596, 21.824], [5.492, 4.096, 22.013], [3.003, 2.339, 23.788], [9.923, 1.084, 13.236], [9.63, 5.848, 22.298], [4.262, 9.539, 16.724], [0.56, 2.346, 23.839], [6.56, 8.423, 15.503], [6.574, 1.344, 19.157], [1.531, 2.14, 19.656], [6.944, 6.862, 17.89], [5.315, 2.438, 18.151], [0.389, 5.912, 18.117], [4.43, 7.327, 18.186], [0.358, 9.253, 18.315], [5.493, 7.594, 22.004], [4.374, 5.844, 22.308], [2.969, 7.584, 21.823], [8.25, 2.352, 23.767], [8.147, 7.532, 19.555], [9.478, 4.24, 18.17], [4.131, 5.83, 20.238], [1.711, 7.594, 23.408], [1.71, 4.093, 23.415], [8.219, 4.098, 21.81], [9.672, 0.525, 18.242], [5.524, 5.675, 18.764], [8.219, 0.602, 21.81], [6.96, 0.599, 23.392], [9.466, 5.904, 20.098], [2.946, 0.591, 19.78], [8.25, 9.349, 23.76], [2.717, 4.007, 19.635], [1.634, 7.64, 18.051], [8.193, 0.431, 19.664], [2.967, 4.086, 21.831], [0.56, 9.346, 23.836], [4.376, 9.344, 22.301], [3.563, 1.188, 17.869], [1.712, 0.594, 23.41], [1.486, 3.966, 17.94], [0.247, 7.599, 22.014], [8.206, 4.276, 19.734], [5.812, 9.348, 23.822], [8.251, 5.852, 23.762], [1.615, 9.52, 19.786], [8.221, 7.596, 21.807], [5.829, 2.203, 16.303], [6.922, 5.899, 20.195], [5.49, 0.598, 22.007], [0.013, 2.489, 18.257], [5.899, 8.555, 17.316], [1.522, 0.983, 12.535], [8.348, 8.822, 12.66], [7.04, 0.555, 14.117], [1.583, 3.753, 15.61], [4.142, 4.188, 18.194], [0.018, 2.27, 16.268], [7.102, 5.132, 14.02], [1.807, 7.35, 14.749], [6.677, 3.968, 18.478], [7.996, 1.292, 12.132], [1.71, 5.793, 19.714], [5.326, 1.544, 14.611], [9.364, 0.371, 15.219], [4.034, 0.053, 10.186], [6.645, 8.909, 13.588], [7.151, 9.268, 18.823], [5.37, 3.312, 13.493]]}, "structure_after_r2SCAN": {"cell_angstrom": [10.5, 10.5, 29.0], "elements": "O O O O O Si Si O Si Si Si O Si Si O O O Si O Si Si O O Si Si Si O O O O O Si O O O O O O O O Si O O O Si O O O O O O O O Si O O O Si Si O Si Si Si O Si O Si O O O O O Hf O O O Hf O Hf O O O O O O O Hf O O O Hf Hf O O O O Hf O O O O O O Hf Hf O Hf O Hf O O Hf O O Hf Hf O O Hf O Hf O Hf O Hf O Hf O O Hf O Hf O O Hf O O O O O O O Hf Hf Pb O O Pb O O Pb Pb O Pb O Sc Pb O Sc O O", "tags": "10101100000011110010110100110001001100111010000101011100101101001011011021122222121211221221222121211111111222211122211221121112221212122121121111111111111111111", "positions_angstrom": [[10.337, 7.791, 11.054], [6.463, 9.793, 5.161], [8.312, 3.748, 12.528], [7.145, 3.904, 5.542], [4.856, 5.018, 11.364], [9.331, 0.786, 8.895], [5.062, 9.721, 5.999], [4.737, 3.018, 6.085], [2.286, 0.317, 6.079], [1.471, 7.931, 7.348], [6.609, 5.971, 8.434], [3.157, 4.156, 7.815], [1.928, 4.903, 11.904], [9.404, 4.71, 11.82], [1.245, 8.195, 8.929], [2.924, 3.705, 12.469], [5.326, 6.929, 8.06], [5.747, 4.28, 6.277], [2.104, 6.22, 12.725], [3.699, 2.698, 7.275], [0.554, 8.954, 10.19], [4.674, 2.317, 11.118], [3.79, 0.089, 5.443], [4.504, 3.624, 12.085], [8.681, 3.822, 6.11], [6.807, 9.943, 8.429], [9.866, 9.998, 9.679], [4.6, 7.739, 10.784], [4.597, 8.189, 5.89], [6.177, 4.528, 7.828], [0.676, 4.201, 8.454], [3.86, 1.62, 9.895], [8.748, 3.639, 7.73], [8.982, 10.395, 5.222], [0.44, 4.215, 12.085], [6.693, 6.143, 10.037], [1.889, 9.407, 6.791], [8.011, 6.479, 7.714], [9.766, 2.181, 9.646], [7.697, 0.768, 8.835], [2.141, 3.974, 9.105], [4.516, 2.015, 8.494], [1.696, 9.916, 16.584], [9.978, 0.842, 7.438], [9.97, 1.032, 5.822], [5.452, 10.163, 7.538], [8.366, 7.775, 5.399], [2.402, 2.445, 9.78], [2.732, 6.909, 7.096], [1.562, 9.779, 11.097], [0.962, 0.732, 5.215], [0.008, 8.173, 13.802], [9.141, 6.146, 12.569], [9.628, 7.753, 12.51], [9.45, 2.54, 5.463], [2.49, 1.681, 6.952], [6.23, 6.796, 12.644], [7.912, 9.303, 5.74], [4.954, 9.355, 10.773], [6.327, 9.345, 9.84], [9.066, 6.73, 6.454], [5.571, 6.476, 11.196], [4.341, 6.862, 6.75], [4.889, 5.607, 5.845], [3.207, -0.092, 16.157], [9.337, 5.275, 5.772], [9.724, 3.698, 9.009], [5.234, 9.814, 12.286], [0.046, 7.358, 6.784], [2.269, 5.034, 10.304], [9.218, 4.681, 10.191], [7.828, 9.237, 7.374], [9.731, 9.033, 21.858], [9.664, 7.31, 17.671], [4.22, 2.035, 19.72], [0.344, 0.283, 21.579], [7.062, 7.282, 22.949], [5.911, 2.033, 23.388], [4.472, 2.031, 21.869], [3.103, 9.024, 23.331], [9.489, 8.916, 19.723], [0.659, 5.533, 23.394], [0.75, 5.504, 15.746], [5.912, 5.536, 23.388], [3.368, 0.713, 14.76], [9.243, 2.077, 19.621], [7.063, 3.783, 22.954], [3.102, 5.527, 23.342], [4.209, 9.059, 19.687], [0.344, 3.781, 21.582], [9.728, 2.033, 21.861], [3.03, 7.304, 19.187], [3.066, 0.281, 21.384], [5.592, 3.781, 21.573], [3.103, 2.023, 23.347], [9.944, 0.934, 12.985], [9.73, 5.533, 21.857], [4.344, 9.271, 16.227], [0.659, 2.03, 23.398], [6.776, 8.255, 15.276], [6.698, 1.046, 18.666], [1.623, 1.81, 19.224], [6.995, 6.596, 17.48], [5.376, 2.146, 17.738], [0.448, 5.597, 17.742], [4.472, 7.021, 17.745], [0.416, 8.941, 17.941], [5.593, 7.279, 21.563], [4.474, 5.529, 21.868], [3.069, 7.269, 21.383], [8.35, 2.037, 23.326], [8.222, 7.22, 19.13], [9.529, 3.928, 17.72], [4.226, 5.521, 19.807], [1.811, 7.278, 22.968], [1.81, 3.778, 22.974], [8.319, 3.783, 21.37], [9.745, 0.211, 17.827], [5.598, 5.373, 18.332], [8.319, 0.287, 21.369], [7.06, 0.283, 22.952], [9.558, 5.58, 19.654], [3.015, 0.267, 19.345], [8.35, 9.033, 23.319], [2.804, 3.696, 19.212], [1.687, 7.331, 17.65], [8.281, 0.129, 19.247], [3.067, 3.77, 21.39], [0.66, 9.03, 23.396], [4.476, 9.029, 21.86], [3.653, 0.875, 17.455], [1.812, 0.279, 22.97], [1.54, 3.681, 17.564], [0.347, 7.283, 21.574], [8.281, 3.957, 19.291], [5.912, 9.033, 23.382], [8.351, 5.537, 23.321], [1.706, 9.188, 19.395], [8.321, 7.281, 21.367], [5.806, 1.908, 15.888], [7.012, 5.586, 19.761], [5.59, 0.283, 21.567], [0.091, 2.178, 17.832], [5.94, 8.317, 17.007], [1.558, 0.943, 12.431], [8.358, 8.74, 12.524], [7.099, 0.404, 13.883], [1.654, 3.488, 15.222], [4.199, 3.895, 17.758], [0.136, 1.955, 15.876], [7.102, 5.044, 13.972], [1.847, 7.255, 14.65], [6.738, 3.669, 18.058], [8.032, 1.286, 11.963], [1.803, 5.492, 19.314], [5.306, 1.305, 14.181], [9.4, -0.03, 14.872], [3.962, 0.012, 10.105], [6.639, 8.813, 13.411], [7.205, 8.964, 18.507], [5.416, 3.273, 13.368]]}, "run_times": ["melt and quench of 2 cells with the learned potential PET-MAD, 64 runs (161 atoms): 2,574 to 8,389 s each on 4 vCPUs (AMD EPYC, Intel Xeon).", "r²SCAN relaxation, 128 runs (161 atoms): 114 to 1,259 s each on 16 vCPUs (AMD EPYC, Intel Xeon).", "HSE06 single point, 4 runs (161 atoms): 429 to 962 s each on 16 vCPUs (AMD EPYC, Intel Xeon)."]}